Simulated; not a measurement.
{"formula": "Ca2MgWO6", "space_group": "P2_1/c", "property": "point defect", "of": {"defect": "Li on Ca's site"}, "method": {"name": "HSE06 supercell at one k-point, with the atoms held where r²SCAN left them after a search in PBEsol, and corrected for its size", "program": "VASP 6.6.1, with our DFT code for the band gap and the permittivities, and pydefect 0.10.1 for the correction", "known_error": "Only two deep acceptors' levels were checked, which were 0.06 and 0.13 eV deeper than measured; it binds localised holes less deeply than our study in r²SCAN, by up to 2 eV in the widest gaps."}, "notes": ["Charges from +1 to −1 were calculated, in a supercell of 80 atoms whose images lie 10.8 Å apart. There, at one mean-value k-point, away from Γ, VASP relaxed ten defect structures with PBEsol, and then, with r²SCAN, the best at each charge that the defect held. A relaxation stops, often at its first step in the second functional, once it is predicted to gain under 4 meV more in the first or 8 meV in the second, and that gain is counted. One that runs out of steps may have up to 50 meV left. The size correction (after Kumagai and Oba) uses a static permittivity of 18 to 21 by axis.", "This Li has no valence electron left to give once the defect's charge is −1, so at +1 the further holes are on the host's atoms. Only the nearest neighbours are listed, so longer bonds may be left out.", "In such a compound of W, HSE06's gap may be too wide as well as too narrow, and the levels' depths err with it.", "The remaining notes are on the crystal's structure and ground state.", "In a wide-gap oxide of Ti, V, Nb, Ta, Mo or W, the gap in r²SCAN is typically 0 to 15% below the measured edge of absorption, by our tests."], "caution": "Some of these results are doubtful; see the notes after them.", "structure": {"cell": {"a": 5.402, "b": 5.556, "c": 9.396, "beta": 124.95}, "sites": [["Ca", "4e", 0.2362, 0.0509, 0.7478], ["Mg", "2a", 0, 0, 0], ["W", "2d", 0.5, 0, 0.5], ["O", "4e", 0.17, 0.1953, 0.4563], ["O", "4e", 0.2589, 0.7162, 0.4509], ["O", "4e", 0.3483, 0.0276, 0.2595]], "relaxed_in": "r²SCAN", "starting_structure": "a measured one from the Crystallography Open Database"}, "values": {"host_band_gap_eV": 4.85, "stable_charges": [1, -1], "further_charges_may_be_stable": true, "transition_levels": [{"charges": "+1/-1", "above_valence_band_eV": 1.06, "below_conduction_band_eV": 3.79}]}, "ground_state": {"method": "r²SCAN", "program": "our DFT code", "energy_above_hull_meV_per_atom": 0, "magnetic_order": "none"}, "notes_on_the_results": {"notes": ["VASP then ran HSE06 on three of the defect's structures and on the perfect cell, with the atoms held. Those are the states that were stable in r²SCAN or might become so, and the hybrid hasn't tested any other charge. The valence-band top is the perfect cell's highest level, moved by r²SCAN's step from its k-point to the true top, and the gap of 4.8 eV is HSE06's by our DFT code. These values leave out spin–orbit coupling, which narrows the ground state's gap by 0.08 eV.", "As the Fermi level rises through the gap, the defect's charge goes from +1 to −1. (+1/−1) lies 1.06 eV above the valence-band top and 3.79 eV below the conduction-band bottom. It takes more than one electron at once, but there the charge 0 lies 0.04 eV higher, so near that a negative U isn't shown.", "Counting from the valence-band top, the study from r²SCAN's energies, in the same gap, has (+1/0) unsettled at 0.53 eV; (0/−1) at 1.28 eV. That study's energy at a charge of 0 isn't plain r²SCAN's, whose self-interaction tends to spread a carrier. The trapped hole's energy is taken from its orbital, as calculated in the same structure without that carrier.", "At a charge of −1, it has 3 O at 2.04 to 2.07 Å, where Ca had 8 O at 2.33 to 2.73 Å (of which 5 O are now 3.02 to 3.24 Å away), and lies 0.7 Å off the site. At a charge of +1, it has 6 O at 2.02 to 2.87 Å, where Ca had 8 O at 2.33 to 2.73 Å (of which 2 O are now 2.90 to 3.03 Å away), and lies 0.5 Å off the site, and one O atom has moved 1.3 Å off its site, and two O have formed a bond of 1.50 Å.", "With self-interaction taken out, the study in r²SCAN traps a hole 1.28 eV from the valence-band top, at a charge of 0. Methods can differ by half an eV or more on such a carrier, even on one structure."]}, "run_times": {"this_property": ["Our DFT code, r²SCAN single point (20 atoms, 36 k-points): 10 s on 4 vCPUs (AMD EPYC).", "Our DFT code, HSE06 single point with band energies (20 atoms, 24 k-points, bands at 4 k-points): 66 s on 16 vCPUs (AMD EPYC).", "Our DFT code, r²SCAN single point with band energies (20 atoms, 90 k-points, bands at 4 k-points): 12 s on 4 vCPUs (AMD EPYC).", "Our DFT code, r²SCAN DFPT Γ-point phonons, permittivity and Born charges with their ground state (20 atoms, 36 k-points, further k-points of its own for the field's response): 56 s on 16 vCPUs (AMD EPYC).", "pydefect, finite-size charge corrections, 22 runs: 2 to 7 s each on 4 vCPUs, summing to 67 s.", "Its runs, timed or not, include those on the perfect crystal, and the semilocal search for the defect's structures."]}}